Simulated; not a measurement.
{"formula": "Ag6Mo10O33", "space_group": "P-1", "property": "permittivity and refractive index", "units": {}, "notes": ["The starting structure is a calculated one from the Materials Project, with 49 atoms in the primitive cell.", "The ground states with a U are in PBE+U (U = 4.38 eV on Mo).", "A method without structure_from relaxed the crystal itself. Its time sums all of its runs on this crystal, with any search of magnetic orders. A method with structure_from starts from that ground state, whose runs its time leaves out, and so does one with relaxed_again_from, which then relaxes the crystal by its own method. Runs on elements and free atoms, which many crystals share, are mostly left out too. Machines differ, so like runs' times can differ severalfold. K-points are counted before symmetry."], "notes_on_several_methods": [{"methods": ["B3LYP", "HSE06", "HSE06+D3", "HSEsol", "PBE0", "r²SCAN0", "r²SCANh"], "note": "The force constants come from a coarser k-mesh than usual, and are corrected by the change that r²SCAN shows between the two."}], "caution": "Some of these results are doubtful; see the notes after them.", "calculated": {"the local density approximation": [{"method": "LDA", "program": "dft", "structure_from": "LDA", "calculation": "the dielectric response", "qualified_as": {"refractive index": "of the electrons alone, at long wavelengths", "birefringence": "of the electrons alone, at long wavelengths; in size"}, "caution": "Some of these results are doubtful; see the notes after them.", "values": {"static permittivity": 14.9, "electronic permittivity": 6.25, "refractive index": 2.5, "birefringence": 0.448}, "details": {"static permittivity": "a mean over directions, with 21.6 along a, 8.73 across it in the plane of a and b, and 14.4 normal to that of the calculated P-1 cell", "electronic permittivity": "a mean over directions, with 7.01 along a, 4.89 across it in the plane of a and b, and 6.84 normal to that of the calculated P-1 cell", "refractive index": "a mean over directions, with 2.65 along a, 2.21 across it in the plane of a and b, and 2.62 normal to that of the calculated P-1 cell"}, "vCPU_hours": 6.5, "longest_run": "LDA DFPT Γ-point phonons, permittivity and Born charges with their ground state (49 atoms, 48 k-points, further k-points of its own for the field's response): 24 min on 16 vCPUs (Intel Xeon)", "notes_on_the_results": {"notes": ["The k-mesh may be coarse for the vibrations. It wasn't refined further, since a small error in their forces would change the static permittivity by under 4%.", "In LDA, whose gaps are usually too narrow, the least direct gap is only 1.46 eV, so the index and the figures that follow from it may be too large."]}}], "GGAs": [{"method": "BLYP", "program": "dft", "structure_from": "BLYP", "calculation": "the dielectric response", "qualified_as": {"refractive index": "of the electrons alone, at long wavelengths", "birefringence": "of the electrons alone, at long wavelengths; in size"}, "caution": "Some of these results are doubtful; see the notes after them.", "values": {"electronic permittivity": 4.44, "refractive index": 2.11, "birefringence": 0.295}, "details": {"electronic permittivity": "a mean over directions, with 4.96 along a, 3.81 across it in the plane of a and b, and 4.55 normal to that of the calculated P-1 cell", "refractive index": "a mean over directions, with 2.23 along a, 1.95 across it in the plane of a and b, and 2.13 normal to that of the calculated P-1 cell"}, "vCPU_hours": 3.3, "longest_run": "BLYP DFPT Γ-point phonons, permittivity and Born charges with their ground state (49 atoms, 18 k-points, 18-point k-mesh for the density and further k-points of its own for the field's response): 12 min on 16 vCPUs (Intel Xeon)", "notes_on_the_results": {"notes": ["A vibration at Γ is imaginary, at 142i cm⁻¹, so in BLYP the crystal would distort, unless zero-point motion or heat holds it."]}}, {"method": "PBE", "program": "dft", "structure_from": "PBE", "calculation": "the dielectric response", "qualified_as": {"refractive index": "of the electrons alone, at long wavelengths", "birefringence": "of the electrons alone, at long wavelengths; in size"}, "caution": "Some of these results are doubtful; see the notes after them.", "values": {"static permittivity": 17.1, "electronic permittivity": 4.94, "refractive index": 2.22, "birefringence": 0.349}, "details": {"static permittivity": "a mean over directions, with 24.8 along a, 11.5 across it in the plane of a and b, and 15.1 normal to that of the calculated P-1 cell", "electronic permittivity": "a mean over directions, with 5.58 along a, 4.09 across it in the plane of a and b, and 5.16 normal to that of the calculated P-1 cell", "refractive index": "a mean over directions, with 2.36 along a, 2.02 across it in the plane of a and b, and 2.27 normal to that of the calculated P-1 cell"}, "vCPU_hours": 59, "longest_run": "PBE DFPT Γ-point phonons, permittivity and Born charges with their ground state (49 atoms, 24 k-points, 64-point k-mesh for the field's response in a reduced basis): 3.7 h on 16 vCPUs (Intel Xeon)"}, {"method": "PBEsol", "program": "dft", "structure_from": "PBEsol", "calculation": "the dielectric response", "qualified_as": {"refractive index": "of the electrons alone, at long wavelengths", "birefringence": "of the electrons alone, at long wavelengths; in size"}, "caution": "Some of these results are doubtful; see the notes after them.", "values": {"static permittivity": 15.5, "electronic permittivity": 5.61, "refractive index": 2.37, "birefringence": 0.409}, "details": {"static permittivity": "a mean over directions, with 22.9 along a, 9.37 across it in the plane of a and b, and 14.1 normal to that of the calculated P-1 cell", "electronic permittivity": "a mean over directions, with 6.32 along a, 4.48 across it in the plane of a and b, and 6.04 normal to that of the calculated P-1 cell", "refractive index": "a mean over directions, with 2.51 along a, 2.12 across it in the plane of a and b, and 2.46 normal to that of the calculated P-1 cell"}, "vCPU_hours": 1.3, "longest_run": "PBEsol DFPT Γ-point phonons, permittivity and Born charges with their ground state (49 atoms, 24 k-points, 24-point k-mesh for the density and further k-points of its own for the field's response): 4.8 min on 16 vCPUs (AMD EPYC)", "notes_on_the_results": {"notes": ["The k-mesh may be coarse for the vibrations. It wasn't refined further, since a small error in their forces would change the static permittivity by under 4%."]}}, {"method": "revPBE", "program": "dft", "structure_from": "revPBE", "calculation": "the dielectric response", "qualified_as": {"refractive index": "of the electrons alone, at long wavelengths", "birefringence": "of the electrons alone, at long wavelengths; in size"}, "caution": "Some of these results are doubtful; see the notes after them.", "values": {"electronic permittivity": 3.38, "refractive index": 1.84, "birefringence": 0.173}, "details": {"electronic permittivity": "a mean over directions, with 3.55 along a, 3.51 across it in the plane of a and b, and 3.07 normal to that of the calculated P-1 cell", "refractive index": "a mean over directions, with 1.88 along a, 1.87 across it in the plane of a and b, and 1.75 normal to that of the calculated P-1 cell"}, "vCPU_hours": 1.8, "longest_run": "revPBE DFPT Γ-point phonons, permittivity and Born charges with their ground state (49 atoms, 18 k-points, 18-point k-mesh for the density and further k-points of its own for the field's response): 6.7 min on 16 vCPUs (Intel Xeon)", "notes_on_the_results": {"notes": ["A vibration at Γ is imaginary, at 115i cm⁻¹, so in revPBE the crystal would distort, unless zero-point motion or heat holds it."]}}, {"method": "RPBE", "program": "dft", "structure_from": "RPBE", "calculation": "the dielectric response", "qualified_as": {"refractive index": "of the electrons alone, at long wavelengths", "birefringence": "of the electrons alone, at long wavelengths; in size"}, "caution": "Some of these results are doubtful; see the notes after them.", "values": {"electronic permittivity": 3.33, "refractive index": 1.83, "birefringence": 0.178}, "details": {"electronic permittivity": "a mean over directions, with 3.51 along a, 3.45 across it in the plane of a and b, and 3.04 normal to that of the calculated P-1 cell", "refractive index": "a mean over directions, with 1.87 along a, 1.86 across it in the plane of a and b, and 1.74 normal to that of the calculated P-1 cell"}, "vCPU_hours": 2.0, "longest_run": "RPBE DFPT Γ-point phonons, permittivity and Born charges with their ground state (49 atoms, 18 k-points, 18-point k-mesh for the density and further k-points of its own for the field's response): 7.3 min on 16 vCPUs (Intel Xeon)", "notes_on_the_results": {"notes": ["A vibration at Γ is imaginary, at 118i cm⁻¹, so in RPBE the crystal would distort, unless zero-point motion or heat holds it."]}}], "GGAs with dispersion forces": [{"method": "PBE+D3", "program": "dft", "structure_from": "PBE+D3", "calculation": "the dielectric response", "qualified_as": {"refractive index": "of the electrons alone, at long wavelengths", "birefringence": "of the electrons alone, at long wavelengths; in size"}, "caution": "Some of these results are doubtful; see the notes after them.", "values": {"electronic permittivity": 5.42, "refractive index": 2.33, "birefringence": 0.222}, "details": {"electronic permittivity": "a mean over directions, with 5.78 along a, 4.92 across it in the plane of a and b, and 5.55 normal to that of the calculated P-1 cell", "refractive index": "a mean over directions, with 2.4 along a, 2.22 across it in the plane of a and b, and 2.36 normal to that of the calculated P-1 cell"}, "vCPU_hours": 51, "longest_run": "PBE+D3 DFPT Γ-point phonons, permittivity and Born charges with their ground state (49 atoms, 32 k-points, 32-point k-mesh for the field's response in a reduced basis): 3.2 h on 16 vCPUs (AMD EPYC)", "notes_on_the_results": {"notes": ["The static permittivity is too unsure to count as a result. A polar vibration, at 6 cm⁻¹, is too near zero to tell whether the crystal would distort, since for such a vibration a real frequency under 20 cm⁻¹ can't be told from an imaginary one."]}}, {"method": "revPBE+D3", "program": "dft", "structure_from": "revPBE+D3", "calculation": "the dielectric response", "qualified_as": {"refractive index": "of the electrons alone, at long wavelengths", "birefringence": "of the electrons alone, at long wavelengths; in size"}, "caution": "Some of these results are doubtful; see the notes after them.", "values": {"electronic permittivity": 5.18, "refractive index": 2.28, "birefringence": 0.226}, "details": {"electronic permittivity": "a mean over directions, with 5.59 along a, 4.72 across it in the plane of a and b, and 5.22 normal to that of the calculated P-1 cell", "refractive index": "a mean over directions, with 2.36 along a, 2.17 across it in the plane of a and b, and 2.28 normal to that of the calculated P-1 cell"}, "vCPU_hours": 76, "longest_run": "revPBE+D3 DFPT Γ-point phonons, permittivity and Born charges with their ground state (49 atoms, 24 k-points, 192-point k-mesh for the field's response in a reduced basis): 2.4 h on 32 vCPUs (Intel Xeon)", "notes_on_the_results": {"notes": ["The static permittivity is too unsure to count as a result. A polar vibration, at 18 cm⁻¹, is too near zero to tell whether the crystal would distort, since for such a vibration a real frequency under 20 cm⁻¹ can't be told from an imaginary one.", "D3's coefficients change steeply with this crystal's size, which may have given it a false cell, energy, modulus or magnetic order."]}}], "meta-GGAs": [{"method": "r²SCAN", "program": "dft", "structure_from": "r²SCAN", "calculation": "the dielectric response", "qualified_as": {"refractive index": "of the electrons alone, at long wavelengths", "birefringence": "of the electrons alone, at long wavelengths; in size"}, "values": {"static permittivity": 19.1, "electronic permittivity": 5.0, "refractive index": 2.24, "birefringence": 0.173}, "details": {"static permittivity": "a mean over directions, with 26.2 along a, 15.1 across it in the plane of a and b, and 15.9 normal to that of the calculated P-1 cell", "electronic permittivity": "a mean over directions, with 5.29 along a, 4.54 across it in the plane of a and b, and 5.16 normal to that of the calculated P-1 cell", "refractive index": "a mean over directions, with 2.3 along a, 2.13 across it in the plane of a and b, and 2.27 normal to that of the calculated P-1 cell"}, "vCPU_hours": 11, "longest_run": "r²SCAN DFPT Γ-point phonons with their ground state (49 atoms, 96 k-points): 34 min on 16 vCPUs (AMD EPYC)"}, {"method": "r²SCAN", "program": "dft", "structure_from": "r²SCAN+rVV10", "calculation": "the dielectric response", "qualified_as": {"refractive index": "of the electrons alone, at long wavelengths", "birefringence": "of the electrons alone, at long wavelengths; in size"}, "values": {"electronic permittivity": 5.18, "refractive index": 2.28, "birefringence": 0.17}, "details": {"electronic permittivity": "a mean over directions, with 5.46 along a, 4.71 across it in the plane of a and b, and 5.37 normal to that of the calculated P-1 cell", "refractive index": "a mean over directions, with 2.34 along a, 2.17 across it in the plane of a and b, and 2.32 normal to that of the calculated P-1 cell"}, "vCPU_hours": 13, "longest_run": "r²SCAN+rVV10 finite-difference Γ-point phonons with their ground state (49 atoms, 32 k-points): 45 min on 16 vCPUs (AMD EPYC)", "time_is_shared_with": ["r²SCAN+rVV10"]}, {"method": "r²SCAN", "program": "dft", "structure_from": "r²SCAN+D4", "calculation": "the dielectric response", "qualified_as": {"refractive index": "of the electrons alone, at long wavelengths", "birefringence": "of the electrons alone, at long wavelengths; in size"}, "values": {"electronic permittivity": 5.1, "refractive index": 2.26, "birefringence": 0.167}, "details": {"electronic permittivity": "a mean over directions, with 5.38 along a, 4.65 across it in the plane of a and b, and 5.28 normal to that of the calculated P-1 cell", "refractive index": "a mean over directions, with 2.32 along a, 2.16 across it in the plane of a and b, and 2.3 normal to that of the calculated P-1 cell"}, "vCPU_hours": 26, "longest_run": "r²SCAN+D4 finite-difference Γ-point phonons with their ground state (49 atoms, 32 k-points): 93 min on 16 vCPUs (Intel Xeon)", "time_is_shared_with": ["r²SCAN+D4"]}, {"method": "r²SCAN+D3", "program": "dft", "structure_from": "r²SCAN+D3", "calculation": "the dielectric response", "qualified_as": {"refractive index": "of the electrons alone, at long wavelengths", "birefringence": "of the electrons alone, at long wavelengths; in size"}, "values": {"static permittivity": 17.1, "electronic permittivity": 5.1, "refractive index": 2.26, "birefringence": 0.174}, "details": {"static permittivity": "a mean over directions, with 23.4 along a, 13.1 across it in the plane of a and b, and 14.7 normal to that of the calculated P-1 cell", "electronic permittivity": "a mean over directions, with 5.39 along a, 4.63 across it in the plane of a and b, and 5.27 normal to that of the calculated P-1 cell", "refractive index": "a mean over directions, with 2.32 along a, 2.15 across it in the plane of a and b, and 2.3 normal to that of the calculated P-1 cell"}, "vCPU_hours": 19, "longest_run": "r²SCAN+D3 DFPT Γ-point phonons with their ground state (49 atoms, 108 k-points): 66 min on 16 vCPUs (Intel Xeon)"}, {"method": "r²SCAN+D4", "program": "dft", "structure_from": "r²SCAN+D4", "calculation": "the dielectric response", "values": {"static permittivity": 17.5}, "details": {"static permittivity": "a mean over directions, with 23.9 along a, 13.5 across it in the plane of a and b, and 15 normal to that of the calculated P-1 cell"}, "vCPU_hours": 26, "longest_run": "r²SCAN+D4 finite-difference Γ-point phonons with their ground state (49 atoms, 32 k-points): 93 min on 16 vCPUs (Intel Xeon)", "time_is_shared_with": ["r²SCAN"]}, {"method": "r²SCAN+rVV10", "program": "dft", "structure_from": "r²SCAN+rVV10", "calculation": "the dielectric response", "values": {"static permittivity": 16.3}, "details": {"static permittivity": "a mean over directions, with 22.5 along a, 12.3 across it in the plane of a and b, and 14.1 normal to that of the calculated P-1 cell"}, "vCPU_hours": 13, "longest_run": "r²SCAN+rVV10 finite-difference Γ-point phonons with their ground state (49 atoms, 32 k-points): 45 min on 16 vCPUs (AMD EPYC)", "time_is_shared_with": ["r²SCAN"]}], "functionals with a Hubbard U": [{"method": "PBE+U", "program": "dft", "structure_from": "PBE+U", "calculation": "the dielectric response", "qualified_as": {"refractive index": "of the electrons alone, at long wavelengths", "birefringence": "of the electrons alone, at long wavelengths; in size"}, "caution": "Some of these results are doubtful; see the notes after them.", "values": {"static permittivity": 17.1, "electronic permittivity": 4.85, "refractive index": 2.2, "birefringence": 0.316}, "details": {"static permittivity": "a mean over directions, with 23.3 along a, 12 across it in the plane of a and b, and 15.9 normal to that of the calculated P-1 cell", "electronic permittivity": "a mean over directions, with 5.37 along a, 4.05 across it in the plane of a and b, and 5.13 normal to that of the calculated P-1 cell", "refractive index": "a mean over directions, with 2.32 along a, 2.01 across it in the plane of a and b, and 2.27 normal to that of the calculated P-1 cell"}, "vCPU_hours": 41, "longest_run": "PBE+U DFPT Γ-point phonons, permittivity and Born charges with their ground state (49 atoms, 24 k-points, 64-point k-mesh for the field's response in a reduced basis): 77 min on 32 vCPUs (AMD EPYC)"}], "hybrid functionals": [{"method": "B3LYP", "program": "dft", "structure_from": "B3LYP", "calculation": "the dielectric response", "qualified_as": {"refractive index": "of the electrons alone, at long wavelengths", "birefringence": "of the electrons alone, at long wavelengths; in size"}, "caution": "Some of these results are doubtful; see the notes after them.", "values": {"electronic permittivity": 3.8, "refractive index": 1.95, "birefringence": 0.154}, "details": {"electronic permittivity": "a mean over directions, with 4.05 along a, 3.5 across it in the plane of a and b, and 3.85 normal to that of the calculated P-1 cell", "refractive index": "a mean over directions, with 2.01 along a, 1.87 across it in the plane of a and b, and 1.96 normal to that of the calculated P-1 cell"}, "vCPU_hours": 266, "longest_run": "B3LYP DFPT Γ-point phonons with their ground state (49 atoms, 6 k-points): 8.0 h on 32 vCPUs (Intel Xeon)", "notes_on_the_results": {"notes": ["A vibration at Γ is imaginary, at 117i cm⁻¹, so in B3LYP the crystal would distort, unless zero-point motion or heat holds it."]}}, {"method": "HSE06", "program": "dft", "structure_from": "HSE06", "calculation": "the dielectric response", "qualified_as": {"refractive index": "of the electrons alone, at long wavelengths", "birefringence": "of the electrons alone, at long wavelengths; in size"}, "caution": "Some of these results are doubtful; see the notes after them.", "values": {"static permittivity": 16.1, "electronic permittivity": 3.91, "refractive index": 1.98, "birefringence": 0.139}, "details": {"static permittivity": "a mean over directions, with 24.7 along a, 9.08 across it in the plane of a and b, and 14.4 normal to that of the calculated P-1 cell", "electronic permittivity": "a mean over directions, with 4.14 along a, 3.61 across it in the plane of a and b, and 3.97 normal to that of the calculated P-1 cell", "refractive index": "a mean over directions, with 2.03 along a, 1.9 across it in the plane of a and b, and 1.99 normal to that of the calculated P-1 cell"}, "vCPU_hours": 54, "longest_run": "HSE06 DFPT permittivity and Born charges with their ground state (49 atoms, 8 k-points): 46 min on 32 vCPUs (Intel Xeon)"}, {"method": "HSE06+D3", "program": "dft", "structure_from": "HSE06+D3", "calculation": "the dielectric response", "qualified_as": {"refractive index": "of the electrons alone, at long wavelengths", "birefringence": "of the electrons alone, at long wavelengths; in size"}, "caution": "Some of these results are doubtful; see the notes after them.", "values": {"electronic permittivity": 4.3, "refractive index": 2.07, "birefringence": 0.131}, "details": {"electronic permittivity": "a mean over directions, with 4.51 along a, 3.99 across it in the plane of a and b, and 4.41 normal to that of the calculated P-1 cell", "refractive index": "a mean over directions, with 2.12 along a, 2 across it in the plane of a and b, and 2.1 normal to that of the calculated P-1 cell"}, "vCPU_hours": 54, "longest_run": "HSE06+D3 DFPT Γ-point phonons with their ground state (49 atoms, 8 k-points): 70 min on 32 vCPUs (AMD EPYC)", "notes_on_the_results": {"notes": ["The static permittivity is too unsure to count as a result. A polar vibration, at 18 cm⁻¹, is too near zero to tell whether the crystal would distort, since for such a vibration a real frequency under 20 cm⁻¹ can't be told from an imaginary one."]}}, {"method": "HSEsol", "program": "dft", "structure_from": "HSEsol", "calculation": "the dielectric response", "qualified_as": {"refractive index": "of the electrons alone, at long wavelengths", "birefringence": "of the electrons alone, at long wavelengths; in size"}, "caution": "Some of these results are doubtful; see the notes after them.", "values": {"static permittivity": 13.3, "electronic permittivity": 4.25, "refractive index": 2.06, "birefringence": 0.188}, "details": {"static permittivity": "a mean over directions, with 18 along a, 9.01 across it in the plane of a and b, and 12.8 normal to that of the calculated P-1 cell", "electronic permittivity": "a mean over directions, with 4.54 along a, 3.78 across it in the plane of a and b, and 4.43 normal to that of the calculated P-1 cell", "refractive index": "a mean over directions, with 2.13 along a, 1.94 across it in the plane of a and b, and 2.11 normal to that of the calculated P-1 cell"}, "vCPU_hours": 182, "longest_run": "HSEsol DFPT Γ-point phonons with their ground state (49 atoms, 8 k-points): 4.7 h on 32 vCPUs (AMD EPYC)"}, {"method": "PBE0", "program": "dft", "structure_from": "PBE0", "calculation": "the dielectric response", "qualified_as": {"refractive index": "of the electrons alone, at long wavelengths", "birefringence": "of the electrons alone, at long wavelengths; in size"}, "caution": "Some of these results are doubtful; see the notes after them.", "values": {"static permittivity": 14.0, "electronic permittivity": 3.91, "refractive index": 1.98, "birefringence": 0.191}, "details": {"static permittivity": "a mean over directions, with 19.5 along a, 9.29 across it in the plane of a and b, and 13.1 normal to that of the calculated P-1 cell", "electronic permittivity": "a mean over directions, with 4.22 along a, 3.48 across it in the plane of a and b, and 4.02 normal to that of the calculated P-1 cell", "refractive index": "a mean over directions, with 2.06 along a, 1.87 across it in the plane of a and b, and 2.01 normal to that of the calculated P-1 cell"}, "vCPU_hours": 210, "longest_run": "PBE0 DFPT Γ-point phonons with their ground state (49 atoms, 8 k-points): 6.0 h on 32 vCPUs (AMD EPYC)"}, {"method": "r²SCAN0", "program": "dft", "structure_from": "r²SCAN0", "calculation": "the dielectric response", "qualified_as": {"refractive index": "of the electrons alone, at long wavelengths", "birefringence": "of the electrons alone, at long wavelengths; in size"}, "caution": "Some of these results are doubtful; see the notes after them.", "values": {"electronic permittivity": 4.07, "refractive index": 2.02, "birefringence": 0.125}, "details": {"electronic permittivity": "a mean over directions, with 4.27 along a, 3.77 across it in the plane of a and b, and 4.17 normal to that of the calculated P-1 cell", "refractive index": "a mean over directions, with 2.07 along a, 1.94 across it in the plane of a and b, and 2.04 normal to that of the calculated P-1 cell"}, "vCPU_hours": 207, "longest_run": "r²SCAN0 DFPT Γ-point phonons with their ground state (49 atoms, 8 k-points): 5.8 h on 32 vCPUs (AMD EPYC)", "notes_on_the_results": {"notes": ["The static permittivity is too unsure to count as a result. A polar vibration, at 16 cm⁻¹, is too near zero to tell whether the crystal would distort, since for such a vibration a real frequency under 21 cm⁻¹ can't be told from an imaginary one."]}}, {"method": "r²SCANh", "program": "dft", "structure_from": "r²SCANh", "calculation": "the dielectric response", "qualified_as": {"refractive index": "of the electrons alone, at long wavelengths", "birefringence": "of the electrons alone, at long wavelengths; in size"}, "values": {"static permittivity": 19.7, "electronic permittivity": 4.52, "refractive index": 2.13, "birefringence": 0.151}, "details": {"static permittivity": "a mean over directions, with 26.4 along a, 16.2 across it in the plane of a and b, and 16.6 normal to that of the calculated P-1 cell", "electronic permittivity": "a mean over directions, with 4.78 along a, 4.15 across it in the plane of a and b, and 4.65 normal to that of the calculated P-1 cell", "refractive index": "a mean over directions, with 2.19 along a, 2.04 across it in the plane of a and b, and 2.16 normal to that of the calculated P-1 cell"}, "vCPU_hours": 309, "longest_run": "r²SCANh DFPT Γ-point phonons with their ground state (49 atoms, 8 k-points): 9.2 h on 32 vCPUs (Intel Xeon)"}]}, "notes_on_the_results": {"notes_on_several_methods": [{"methods": ["LDA", "BLYP", "PBE", "PBEsol", "revPBE", "RPBE", "PBE+U", "B3LYP", "HSE06", "HSEsol", "PBE0"], "note": "Its relaxation moved far from the starting structure, so its bonding may differ from the real crystal's."}, {"methods": ["BLYP", "revPBE", "RPBE", "B3LYP"], "note": "The static permittivity is too unsure to count as a result."}]}}